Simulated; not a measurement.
{"formula": "CaIn2Te4", "space_group": "I-4", "property": "relaxed structure and formation energy", "method": {"name": "r²SCAN+rVV10", "program": "dft"}, "notes": ["A learned potential took the relaxation's first steps, and DFT finished it. No distortion of lower symmetry was looked for, except any that an order of spins or orbitals brings, so the crystal may be unstable against one.", "The values with spin–orbit coupling rest on a further run, with no atom moved. All the others leave it out.", "The hull is built from a list of measured and predicted phases of these elements, in the same method. Most of those were relaxed by a learned potential and then loosely by DFT, which in a few left the potential's cell as it was.", "A label such as In1 counts that element's sites, in the structure's order.", "The formation energy is relative to fcc Ca, fcc In and trigonal Te.", "The gap in r²SCAN+rVV10 is typically 20 to 30% too narrow, by our tests.", "With spin–orbit coupling a gap in r²SCAN+rVV10 is usually too narrow, so it needn't be nearer the real one than the gap without."], "caution": "Some of these results are doubtful; see the notes after them.", "structure": {"cell": {"a": 7.285, "c": 9.566}, "sites": [["Ca", "2a", 0, 0, 0], ["In", "2b", 0, 0, 0.5], ["In", "2c", 0, 0.5, 0.25], ["Te", "8g", 0.2221, 0.2351, 0.6555]], "relaxed_in": "r²SCAN+rVV10", "before_relaxation": {"source": "a guess, made by putting other elements into another crystal's structure, and relaxing or resizing it with learned potentials", "space_group": "I-4", "cell": {"a": 6.907, "c": 11.563}, "sites": [["Ca", "2a", 0, 0, 0], ["In", "2b", 0, 0, 0.5], ["In", "2c", 0, 0.5, 0.25], ["Te", "8g", 0.2253, 0.2405, 0.642]]}}, "values": {"formation_energy_eV_per_atom": -0.758, "energy_above_hull_meV_per_atom": 92, "cohesive_energy_eV_per_atom": 3.26, "band_gap_eV": 1.82, "gap_is_direct": false, "least_direct_gap_eV": 1.87, "density_g_per_cm3": 5.1, "volume_Å3_per_atom": 36.26, "magnetic_order": "none", "formation_energy_with_spin_orbit_eV_per_atom": -0.753, "band_gap_with_spin_orbit_eV": 1.57, "least_direct_gap_with_spin_orbit_eV": 1.64, "dimensions_of_bonding": 3, "is_polar": false, "nearest_neighbours_Å": {"In–Te": 2.79, "Ca–Te": 3.17}, "neighbours": {"Ca": "4 Te at 3.17 Å [CaTe₄ tetrahedron, angles 103 to 124°]", "In1": "4 Te at 2.79 Å [InTe₄ tetrahedron, angles 107 to 115°]", "In2": "4 Te at 2.80 Å [InTe₄, with angles of 96 and 142°]", "Te": "2 In at 2.79 and 2.80 Å (102° apart) and 1 Ca at 3.17 Å"}, "lowest_mixture_of_other_formulas": [{"formula": "In2Te3", "space_group": "Cc", "share_of_atoms": 0.714, "formation_energy_eV_per_atom": -0.42, "structure_is_from": "our own calculations"}, {"formula": "CaTe", "space_group": "Fm-3m", "share_of_atoms": 0.286, "formation_energy_eV_per_atom": -1.927, "structure_is_from": "the Materials Project"}], "energy_above_that_mixture_meV_per_atom": 92}, "notes_on_the_results": {"notes": ["The crystal's relaxation moved far from the starting structure.", "Through its 4 Te, Ca shares corners with 8 In. Through its 4 Te, each In shares corners with 4 Ca and 4 In (In–Te–In 102°).", "Another structure of this formula, one built by analogy with a form of SrIn₂Te₄, in space group Cccm, lies 59 meV per atom below the crystal. That structure has a formation energy of −0.817 eV per atom and 34.0 Å³ per atom, and is listed with 14 atoms in its primitive cell. On its own mesh of k-points, that structure's gap is 1.1 eV in r²SCAN+rVV10.", "No moments survive from a start with parallel spins.", "The band gap is indirect, from a point near k = (0.33, 0.03, 0) to Γ. At their nearest, the two edges' k-points lie 0.29 Å⁻¹ apart. The least direct gap lies at Γ. Here k is in the reciprocal axes of the conventional cell."], "on_the_method": {"known_error": "On compounds with a large volume per atom in our tests, it missed measured formation enthalpies by 0.06 eV per atom and volumes by 1.7% on average. Its competing phases and elements may have used any of our builds. Put on one zero, their energies agreed within 0.13 meV per atom in nine of ten, but about one magnetic run in fifty ended in another state."}}, "run_times": {"relaxation_and_ground_state": ["The learned potential PET-MAD, first guess at the structure, which DFT may not use (7 atoms): 10 s on 4 vCPUs (AMD EPYC).", "r²SCAN+rVV10 single point, 2 runs (7 atoms): 7 s (3×3×3 k-mesh) and 16 s (32 k-points, spin-polarised) on 4 vCPUs (Intel Xeon).", "r²SCAN+rVV10 relaxation, 2 runs (7 atoms): 21 s (4×4×4 k-mesh, 5 steps) and 26 s (32 k-points, 8 steps) on 4 vCPUs (Intel Xeon).", "r²SCAN+rVV10 relaxation (7 atoms, 144 k-points, 2 steps): 10 s on 16 vCPUs (Intel Xeon).", "r²SCAN+rVV10 single point with band energies, 3 runs (7 atoms, 4×4×4 k-mesh): from 15 s (bands at 13 k-points) to 21 s (bands at 45 k-points) on 4 vCPUs (Intel Xeon), summing to 52 s.", "r²SCAN+rVV10+SOC single point with band energies, 2 runs (7 atoms, 3×3×3 k-mesh): 9 s (bands at 9 k-points) and 9 s (with a search for the band edges over many further k-points) on 16 vCPUs (Intel Xeon).", "Together these used 16 vCPU-minutes."]}}